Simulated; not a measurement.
{"formula": "BaZnNiF7", "space_group": "P2_1/c", "property": "band gap", "method": {"name": "HSE06, without phonons or spin–orbit coupling", "program": "dft", "known_error": "In our tests on 44 magnetic insulators of 3d metals, HSE06 missed the measured gap, mostly an edge of absorption, by 0.7 eV on average, and was usually too wide."}, "notes": ["HSE06's band edges were sought on its k-mesh, at points where the ground state's bands lie at or near their edges, and where its own levels pointed to a narrower gap. So a place that symmetry doesn't fix is usually taken from those bands, and is only rough.", "Excitations within a partly filled d shell can absorb light far below this gap.", "Coordinates of k are in the reciprocal axes of the conventional cell.", "The remaining notes are on the crystal's structure and ground state.", "r²SCAN+U can choose the wrong magnetic order, or give one to a crystal that really has none."], "caution": "The crystal's structure or ground state is in some doubt; see the notes after the results.", "values": {"band_gap_eV": 2.94, "gap_type": "direct", "valence_top_at": "near k = (0.1, 0, 0.36)", "conduction_bottom_at": "near k = (0.1, 0, 0.36)", "least_direct_gap_eV": 2.94, "sizes_of_the_largest_moments_within_atomic_spheres_μB": {"Ni": 0.85}}, "structure": {"cell": {"a": 5.516, "b": 9.851, "c": 9.371, "beta": 92.44}, "sites": [["Ba", "4e", 0.24, 0.1859, 0.498], ["Zn", "4e", 0.1998, 0.6005, 0.309], ["Ni", "4e", 0.3045, 0.6138, 0.6878], ["F", "4e", 0.0283, 0.7044, 0.7519], ["F", "4e", 0.1277, 0.5455, 0.1167], ["F", "4e", 0.1298, 0.0519, 0.1295], ["F", "4e", 0.2451, 0.6878, 0.5126], ["F", "4e", 0.3758, 0.5468, 0.8598], ["F", "4e", 0.3971, 0.0563, 0.876], ["F", "4e", 0.4819, 0.7193, 0.2527]], "relaxed_in": "r²SCAN+U (U = 2.4 eV on Ni)", "starting_structure": "a calculated one from the Materials Project"}, "ground_state": {"method": "r²SCAN+U", "program": "dft", "energy_above_hull_meV_per_atom": 14, "band_gap_eV": 1.04, "magnetic_order": "ferromagnetic", "kind_of_order_is_decided_in_this_method": false}, "notes_on_the_results": {"notes": ["Both edges belong to the majority spin.", "The valence bands are as high at the zone-boundary point k = (0, 0, 0.5), to within 0.01 eV.", "The remaining notes are on the crystal's structure and ground state.", "The magnetic order is undecided, since the lowest states are too close to rank with confidence.", "The gap depends on the order: in r²SCAN+U and on the same k-points, another state, with opposed spins and no net moment, has a gap that is 0.10 eV wider."]}, "run_times": {"this_property": ["HSE06 single point with band energies (40 atoms, 16 k-points, bands at 7 k-points, spin-polarised): 1.7 min on 32 vCPUs (AMD EPYC)."]}}